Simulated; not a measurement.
{"formula": "CeNi2Sn2", "space_group": "I4/mmm", "property": "plasma frequency and Fermi velocity", "method": {"name": "r²SCAN", "program": "The DFT code and BoltzTraP2 26.3.1", "known_error": "In our tests on 28 metals, its plasma frequencies missed the measured ones by 13% in the median and were mostly too high, most of all in the magnets Fe and FeSn, at 1.7 and 2.6 times the measured."}, "notes": ["BoltzTraP2 interpolated the bands from 1650 irreducible k-points. The sums over the Fermi surface are at 300 K, without spin–orbit coupling. The plasma frequency is Drude's, unscreened. All electrons are taken to have one mean free path λ, which isn't calculated. Correlations that make electrons heavier are left out.", "These are the figures of the magnetic order that is given, and can change much with that order.", "Where Ce's 4f states lie at the Fermi level, their correlation can make the real velocity and plasma frequency far lower.", "The remaining notes are on the crystal's structure and ground state.", "A real form can lie above another if it is made at high pressure or temperature. DFT can also misrank two forms, as r²SCAN puts rutile above anatase, and hcp Co above bcc.", "r²SCAN leaves the 4f electron of trivalent Ce at the Fermi level, which can make an insulator a metal. A partly filled 4f shell has several states in r²SCAN, and a calculation can end in one that is up to 0.1 eV per atom above the lowest.", "r²SCAN can give a metal moments that are too large, or that the real one lacks, and can choose the wrong order."], "caution": "The crystal's structure or ground state is in some doubt; see the notes after the results.", "structure": {"cell": {"a": 4.441, "c": 10.359}, "sites": [["Ce", "2a", 0, 0, 0], ["Ni", "4d", 0, 0.5, 0.25], ["Sn", "4e", 0, 0, 0.3613]], "relaxed_in": "r²SCAN", "starting_structure": "a calculated one from the Materials Project"}, "values": {"plasma_frequency_eV": 3.61, "rms_fermi_velocity_1e5_m_per_s": 3.52, "resistivity_times_mean_free_path_1e-16_ohm_m2": 14.9, "lowest_plasma_frequency_eV": 3.29, "highest_plasma_frequency_eV": 3.76, "resistivity_times_mean_free_path_along_best_axis_1e-16_ohm_m2": 14.1, "resistivity_times_mean_free_path_along_worst_axis_1e-16_ohm_m2": 16.6}, "ground_state": {"method": "r²SCAN", "program": "dft", "energy_above_hull_meV_per_atom": 64, "magnetic_order": "antiferromagnetic"}, "notes_on_the_results": {"notes": ["The plasma frequency is 3.76 eV in the ab plane and 3.29 along c, with a root mean square of 3.61. On their own k-mesh, these sums have 0.82 states per eV and atom at the Fermi level.", "The resistivity times λ is 14.1 × 10⁻¹⁶ Ω m² in the ab plane and 16.6 along c, with a harmonic mean of 14.9.", "The remaining notes are on the crystal's structure and ground state.", "The crystal lies 64 meV per atom above another structure of this formula, one from OQMD in space group P2_1/m."]}, "run_times": {"this_property": ["r²SCAN single point with band energies, 12 runs (10 atoms, 432 k-points, spin-polarised): from 29 s (bands at 50 k-points) to 75 s (bands at 550 k-points) on 16 vCPUs (AMD EPYC), summing to 10 min.", "BoltzTraP2, band interpolation and Boltzmann transport, 5 runs (10 atoms, 16 bands): from 5 s (50 irreducible k-points) to 23 s (1,650 irreducible k-points) on 4 vCPUs (Intel Xeon), summing to 48 s.", "Together these used 2.8 vCPU-hours."]}}